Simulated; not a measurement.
{"formula": "Y6AgZn5", "space_group": "Cmmm", "property": "relaxed structure and formation energy", "method": {"name": "r²SCAN", "program": "dft", "known_error": "On alloys and other crystals with few anions or none in our tests, it missed measured formation enthalpies by 0.05 eV per atom and volumes by 1.5% on average. Its competing phases and elements may have used any of our builds. Put on one zero, their energies agreed within 0.13 meV per atom in nine of ten, but about one magnetic run in fifty ended in another state."}, "notes": ["A learned potential took the relaxation's first steps, and DFT finished it. No distortion of lower symmetry was looked for, except any that an order of spins or orbitals brings, so the crystal may be unstable against one.", "The hull is built from a list of measured and predicted phases of these elements, in the same method. Most of those were relaxed by a learned potential and then loosely by DFT, which in a few left the potential's cell as it was.", "In our tests the cohesive energies of 22 transition metals missed by 0.4 eV per atom on average, and a compound carries its elements' errors in proportion.", "The states at the Fermi level are averaged over about 0.1 eV.", "A label such as Y1 counts that element's sites, in the structure's order.", "The formation energy is relative to hcp Y (ferromagnetic in r²SCAN, unlike the real metal; the moments lower that metal by about 40 meV per Y atom), fcc Ag and hcp Zn.", "Our list of phases has no other structure of this formula, so none was compared."], "structure": {"cell": {"a": 5.051, "b": 15.152, "c": 7.17}, "sites": [["Y", "4k", 0, 0, 0.2538], ["Y", "8n", 0, 0.332, 0.252], ["Ag", "2b", 0.5, 0, 0], ["Zn", "2c", 0.5, 0, 0.5], ["Zn", "4i", 0, 0.1681, 0], ["Zn", "4j", 0, 0.167, 0.5]], "relaxed_in": "r²SCAN", "before_relaxation": {"source": "a calculated one from the Alexandria database", "space_group": "Cmmm", "cell": {"a": 5.071, "b": 15.21, "c": 7.212}, "sites": [["Y", "4k", 0, 0, 0.2546], ["Y", "8n", 0, 0.3319, 0.2527], ["Ag", "2b", 0.5, 0, 0], ["Zn", "2c", 0.5, 0, 0.5], ["Zn", "4i", 0, 0.1685, 0], ["Zn", "4j", 0, 0.1668, 0.5]]}}, "values": {"formation_energy_eV_per_atom": -0.375, "energy_above_hull_meV_per_atom": 2, "cohesive_energy_eV_per_atom": 3.29, "band_gap_eV": 0.0, "states_at_fermi_level_per_eV_per_atom": 0.8, "unenhanced_sommerfeld_coefficient_mJ_per_K2_per_mol_of_atoms": 1.89, "density_g_per_cm3": 5.86, "volume_Å3_per_atom": 22.86, "magnetic_order": "none", "dimensions_of_bonding": 3, "is_polar": false, "nearest_neighbours_Å": {"Y–Zn": 3.07, "Y–Ag": 3.11}, "neighbours": {"Y1": "6 Zn (2 at 3.08, 2 at 3.09 and 2 at 3.13 Å), 2 Ag at 3.11 Å and 6 Y (1 at 3.53, 4 at 3.59 and 1 at 3.64 Å)", "Y2": "7 Zn at 3.07 to 3.11 Å, 1 Ag at 3.12 Å and 6 Y at 3.54 to 3.61 Å", "Ag": "8 Y (4 at 3.11 and 4 at 3.12 Å)", "Zn1": "8 Y (4 at 3.08 and 4 at 3.10 Å) [cube]", "Zn2": "8 Y (2 at 3.07, 4 at 3.11 and 2 at 3.13 Å)", "Zn3": "8 Y (2 at 3.07 and 6 at 3.09 Å) [cube]"}, "shortest_distances_of_other_pairs_Å": {"Zn–Zn": 3.54, "Ag–Zn": 3.58}, "lowest_mixture_of_other_formulas": [{"formula": "YZn", "space_group": "Pm-3m", "share_of_atoms": 0.5, "formation_energy_eV_per_atom": -0.385, "structure_is_from": "the Materials Project"}, {"formula": "Y3AgZn2", "space_group": "P4/mmm", "share_of_atoms": 0.5, "formation_energy_eV_per_atom": -0.369, "structure_is_from": "OQMD"}], "energy_above_that_mixture_meV_per_atom": 2}, "notes_on_the_results": {"notes": ["The relaxed crystal is itself among the listed phases, one from Alexandria.", "No lower state came from starting with parallel or opposed spins."]}, "run_times": {"relaxation_and_ground_state": ["The learned potential PET-MAD, first guess at the structure, which DFT may not use (12 atoms): 10 s on 4 vCPUs (Intel Xeon).", "r²SCAN single point, 12 runs (12 atoms): from 8 s (144 k-points, light settings) to 34 s (144 k-points, spin-polarised, light settings) on 4 vCPUs (AMD EPYC), summing to 5.1 min.", "r²SCAN single point, 7 runs: from 10 s (12 atoms, 320 k-points) to 19 s (24 atoms, 80 k-points, spin-polarised, light settings) on 16 vCPUs (AMD EPYC), summing to 1.9 min.", "r²SCAN relaxation (12 atoms, 144 k-points, 5 steps): 12 s on 16 vCPUs (AMD EPYC).", "r²SCAN single point with band energies (12 atoms, 160 k-points, bands at 152 k-points): 17 s on 16 vCPUs (AMD EPYC).", "Together these used 59 vCPU-minutes."]}}